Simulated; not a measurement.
{"formula": "Fr5KBr6", "space_group": "C2/m", "property": "relaxed structure and formation energy", "method": {"name": "r²SCAN+rVV10", "program": "dft", "known_error": "On compounds with a large volume per atom in our tests, it missed measured formation enthalpies by 0.06 eV per atom and volumes by 1.7% on average."}, "notes": ["A learned potential took the relaxation's first steps, and DFT finished it. No distortion of lower symmetry was looked for, except any that an order of spins or orbitals brings, so the crystal may be unstable against one.", "The values with spin–orbit coupling rest on a further run, with no atom moved. All the others leave it out.", "The hull is built from a list of measured and predicted phases of these elements, in the same method. Most of those were relaxed by a learned potential and then loosely by DFT, which in a few left the potential's cell as it was.", "A label such as Fr1 counts that element's sites, in the structure's order.", "The formation energy is relative to bcc Fr (a calculated form, as the solid has never been made), bcc K and solid Br₂.", "Our list of phases has no other structure of this formula, so none was compared.", "Nearly all the compounds of Fr from which the hull is built are copies of like elements' compounds, so a missing competing phase is likelier than usual.", "Francium has no stable isotope, so this crystal is radioactive.", "The gap of a halide in r²SCAN+rVV10 is typically 25 to 35% too narrow, by our tests.", "With spin–orbit coupling a gap in r²SCAN+rVV10 is usually too narrow, so it needn't be nearer the real one than the gap without."], "structure": {"cell": {"a": 8.893, "b": 15.322, "c": 8.832, "beta": 109.54}, "sites": [["Fr", "2a", 0, 0, 0], ["Fr", "4g", 0, 0.3259, 0], ["Fr", "4h", 0, 0.1642, 0.5], ["K", "2d", 0, 0.5, 0.5], ["Br", "4i", 0.2712, 0, 0.7445], ["Br", "8j", 0.2327, 0.3443, 0.7344]], "relaxed_in": "r²SCAN+rVV10", "before_relaxation": {"source": "a guess, made by putting other elements into another crystal's structure, with its cell estimated from like compounds, by learned potentials and a fit to DFT's volumes", "space_group": "C2/m", "cell": {"a": 9, "b": 15.574, "c": 8.975, "beta": 109.57}, "sites": [["Fr", "2a", 0, 0, 0], ["Fr", "4g", 0, 0.3285, 0], ["Fr", "4h", 0, 0.165, 0.5], ["K", "2d", 0, 0.5, 0.5], ["Br", "4i", 0.2674, 0, 0.7435], ["Br", "8j", 0.2365, 0.3425, 0.7384]]}}, "values": {"formation_energy_eV_per_atom": -1.933, "energy_above_hull_meV_per_atom": 57, "band_gap_eV": 4.35, "gap_is_direct": false, "least_direct_gap_eV": 4.36, "density_g_per_cm3": 4.78, "volume_Å3_per_atom": 47.25, "magnetic_order": "none", "formation_energy_with_spin_orbit_eV_per_atom": -1.933, "band_gap_with_spin_orbit_eV": 4.12, "least_direct_gap_with_spin_orbit_eV": 4.21, "dimensions_of_bonding": 3, "is_polar": false, "nearest_neighbours_Å": {"K–Br": 3.38, "Fr–Br": 3.62}, "neighbours": {"Fr1": "6 Br (4 at 3.62 and 2 at 3.81 Å) [FrBr₆ octahedron, angles 82 to 98°]", "Fr2": "6 Br (2 at 3.62, 2 at 3.64 and 2 at 3.77 Å) [FrBr₆ octahedron, angles 82 to 95°]", "Fr3": "6 Br (2 at 3.64 and 4 at 3.65 Å) [FrBr₆ octahedron, angles 82 to 94°]", "K": "6 Br (4 at 3.38 and 2 at 3.43 Å) [KBr₆ octahedron]", "Br1": "1 K at 3.43 Å and 5 Fr (2 at 3.64, 2 at 3.65 and 1 at 3.81 Å)", "Br2": "1 K at 3.38 Å and 5 Fr at 3.62 to 3.77 Å"}, "lowest_mixture_of_other_formulas": [{"formula": "FrBr", "space_group": "Pm-3m", "share_of_atoms": 0.833, "formation_energy_eV_per_atom": -1.992, "structure_is_by_analogy": true}, {"formula": "KBr", "space_group": "Fm-3m", "share_of_atoms": 0.167, "formation_energy_eV_per_atom": -1.979, "structure_is_from": "the Materials Project"}], "energy_above_that_mixture_meV_per_atom": 57}, "notes_on_the_results": {"notes": ["The relaxed crystal is itself among the listed phases, one built by analogy with a form of Cs₅KBr₆.", "No moments survive from a start with parallel spins.", "The band gap is indirect, from the zone-boundary point k = (0, 1, 0) to Γ. The least direct gap lies at Γ. Here k is in the reciprocal axes of the conventional cell."]}, "run_times": {"relaxation_and_ground_state": ["The learned potential PET-MAD, first guess at the structure, which DFT may not use (12 atoms): 14 s on 4 vCPUs (Intel Xeon).", "r²SCAN+rVV10 single point (12 atoms, 3×3×3 k-mesh, spin-polarised): 22 s on 16 vCPUs (AMD EPYC).", "r²SCAN+rVV10 single point (12 atoms, 18 k-points): 45 s on 4 vCPUs (Intel Xeon).", "r²SCAN+rVV10 relaxation, 2 runs (12 atoms): 23 s (80 k-points, 2 steps) and 2.3 min (3×3×3 k-mesh, 9 steps) on 16 vCPUs.", "r²SCAN+rVV10 single point with band energies, 2 runs (12 atoms, 3×3×3 k-mesh): 9 s (bands at 21 k-points) and 36 s (bands at 52 k-points) on 16 vCPUs.", "r²SCAN+rVV10+SOC single point with band energies, 2 runs (12 atoms, 18 k-points): 47 s (bands at 10 k-points) and 9.1 min (with a search for the band edges over many further k-points) on 16 vCPUs (AMD EPYC).", "Together these used 3.7 vCPU-hours."]}}